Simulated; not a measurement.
{"formula": "CsMoO2(NO3)3", "space_group": "C2", "property": "infrared spectrum", "method": {"name": "r²SCAN, from the harmonic vibrations at Γ and the Born charges", "program": "dft", "known_error": "In our tests of r²SCAN on 200 measured infrared and Raman lines of 41 crystals, half of the frequencies were within 1.6% and nine in ten within 7%, soft ones worst, but no intensity was compared with a measurement."}, "notes": ["By symmetry, the optical modes are 46A + 47B, seen in both Raman and infrared spectra.", "Only a few kinds of bond are examined in naming a mode's motion, so it may also stretch others.", "The lines are at their harmonic, transverse frequencies. Stability away from Γ wasn't calculated. Intensities are areas, averaged over directions and for a mole of the formula as it's written. A relative one has the largest as 100. Brackets give the direction of the field that is absorbed. Only the main shares of the kinetic energy are given.", "The remaining notes are on the crystal's structure and ground state.", "In a wide-gap oxide of Ti, V, Nb, Ta, Mo or W, the gap in r²SCAN is typically 0 to 15% below the measured edge of absorption, by our tests."], "caution": "Some of these results are doubtful; see the notes after them.", "values": {"infrared_active_lines": 93, "strongest_line_cm-1": 1285, "its_intensity_km_per_mol": 1329, "total_intensity_km_per_mol": 7661, "highest_polar_longitudinal_frequency_cm-1": 1644, "lines": [{"frequency_cm-1": 32, "symmetry": "B (⊥ b)", "relative_intensity": 0, "raman_active": true, "kinetic_energy": "Cs 79%, O 15%"}, {"frequency_cm-1": 35, "symmetry": "A (∥ b)", "relative_intensity": 0, "raman_active": true, "kinetic_energy": "O 40%, Cs 35%, Mo 16%"}, {"frequency_cm-1": 37, "symmetry": "B (⊥ b)", "relative_intensity": 1, "raman_active": true, "kinetic_energy": "O 53%, Cs 33%"}, {"frequency_cm-1": 39, "symmetry": "A (∥ b)", "relative_intensity": 0, "raman_active": true, "kinetic_energy": "O 56%, Mo 31%"}, {"frequency_cm-1": 42, "symmetry": "B (⊥ b)", "relative_intensity": 0, "raman_active": true, "kinetic_energy": "O 57%, Mo 25%"}, {"frequency_cm-1": 46, "symmetry": "A (∥ b)", "relative_intensity": 0, "raman_active": true, "kinetic_energy": "Cs 62%, O 30%"}, {"frequency_cm-1": 48, "symmetry": "B (⊥ b)", "relative_intensity": 0, "raman_active": true, "kinetic_energy": "Cs 68%, O 22%"}, {"frequency_cm-1": 50, "symmetry": "B (⊥ b)", "relative_intensity": 0, "raman_active": true, "kinetic_energy": "O 52%, Cs 30%"}, {"frequency_cm-1": 56, "symmetry": "A (∥ b)", "relative_intensity": 0, "raman_active": true, "kinetic_energy": "O 66%, Mo 18%"}, {"frequency_cm-1": 57, "symmetry": "A (∥ b)", "relative_intensity": 0, "raman_active": true, "kinetic_energy": "O 77%, N 17%", "motion": "shifts NO₃ groups"}, {"frequency_cm-1": 63, "symmetry": "B (⊥ b)", "relative_intensity": 0, "raman_active": true, "kinetic_energy": "O 56%, Cs 23%"}, {"frequency_cm-1": 66, "symmetry": "A (∥ b)", "relative_intensity": 1, "raman_active": true, "kinetic_energy": "O 42%, Cs 37%"}, {"frequency_cm-1": 70, "symmetry": "B (⊥ b)", "relative_intensity": 0, "raman_active": true, "kinetic_energy": "O 49%, Cs 36%"}, {"frequency_cm-1": 70, "symmetry": "A (∥ b)", "relative_intensity": 0, "raman_active": true, "kinetic_energy": "O 77%"}, {"frequency_cm-1": 72, "symmetry": "B (⊥ b)", "relative_intensity": 0, "raman_active": true, "kinetic_energy": "O 76%"}, {"frequency_cm-1": 76, "symmetry": "A (∥ b)", "relative_intensity": 0, "raman_active": true, "kinetic_energy": "O 73%", "motion": "shifts NO₃ groups"}, {"frequency_cm-1": 80, "symmetry": "B (⊥ b)", "relative_intensity": 0, "raman_active": true, "kinetic_energy": "O 70%, Cs 15%"}, {"frequency_cm-1": 89, "symmetry": "B (⊥ b)", "relative_intensity": 0, "raman_active": true, "kinetic_energy": "O 56%, Cs 32%"}, {"frequency_cm-1": 91, "symmetry": "A (∥ b)", "relative_intensity": 0, "raman_active": true, "kinetic_energy": "O 84%"}, {"frequency_cm-1": 99, "symmetry": "A (∥ b)", "relative_intensity": 0, "raman_active": true, "kinetic_energy": "O 85%"}, {"frequency_cm-1": 102, "symmetry": "B (⊥ b)", "relative_intensity": 0, "raman_active": true, "kinetic_energy": "O 85%", "motion": "turns NO₃ groups"}, {"frequency_cm-1": 105, "symmetry": "B (⊥ b)", "relative_intensity": 0, "raman_active": true, "kinetic_energy": "O 85%"}, {"frequency_cm-1": 106, "symmetry": "A (∥ b)", "relative_intensity": 0, "raman_active": true, "kinetic_energy": "O 83%"}, {"frequency_cm-1": 116, "symmetry": "A (∥ b)", "relative_intensity": 0, "raman_active": true, "kinetic_energy": "O 69%, Mo 24%"}, {"frequency_cm-1": 125, "symmetry": "B (⊥ b)", "relative_intensity": 0, "raman_active": true, "kinetic_energy": "O 75%, Mo 19%"}, {"frequency_cm-1": 125, "symmetry": "B (⊥ b)", "relative_intensity": 0, "raman_active": true, "kinetic_energy": "O 88%", "motion": "turns NO₃ groups"}, {"frequency_cm-1": 138, "symmetry": "A (∥ b)", "relative_intensity": 0, "raman_active": true, "kinetic_energy": "O 94%", "motion": "turns NO₃ groups"}, {"frequency_cm-1": 140, "symmetry": "B (⊥ b)", "relative_intensity": 0, "raman_active": true, "kinetic_energy": "O 91%", "motion": "turns NO₃ groups"}, {"frequency_cm-1": 143, "symmetry": "A (∥ b)", "relative_intensity": 0, "raman_active": true, "kinetic_energy": "O 89%"}, {"frequency_cm-1": 159, "symmetry": "B (⊥ b)", "relative_intensity": 0, "raman_active": true, "kinetic_energy": "O 93%", "motion": "turns NO₃ groups"}, {"frequency_cm-1": 162, "symmetry": "A (∥ b)", "relative_intensity": 0, "raman_active": true, "kinetic_energy": "O 91%"}, {"frequency_cm-1": 162, "symmetry": "B (⊥ b)", "relative_intensity": 1, "raman_active": true, "kinetic_energy": "O 91%", "motion": "turns NO₃ groups"}, {"frequency_cm-1": 163, "symmetry": "A (∥ b)", "relative_intensity": 0, "raman_active": true, "kinetic_energy": "O 96%", "motion": "turns NO₃ groups"}, {"frequency_cm-1": 182, "symmetry": "B (⊥ b)", "relative_intensity": 0, "raman_active": true, "kinetic_energy": "O 88%"}, {"frequency_cm-1": 182, "symmetry": "A (∥ b)", "relative_intensity": 0, "raman_active": true, "kinetic_energy": "O 89%"}, {"frequency_cm-1": 202, "symmetry": "B (⊥ b)", "relative_intensity": 0, "raman_active": true, "kinetic_energy": "O 84%"}, {"frequency_cm-1": 205, "symmetry": "A (∥ b)", "relative_intensity": 0, "raman_active": true, "kinetic_energy": "O 85%"}, {"frequency_cm-1": 216, "symmetry": "B (⊥ b)", "relative_intensity": 0, "raman_active": true, "kinetic_energy": "O 90%"}, {"frequency_cm-1": 217, "symmetry": "A (∥ b)", "relative_intensity": 0, "raman_active": true, "kinetic_energy": "O 94%"}, {"frequency_cm-1": 223, "symmetry": "A (∥ b)", "relative_intensity": 0, "raman_active": true, "kinetic_energy": "O 85%"}, {"frequency_cm-1": 224, "symmetry": "B (⊥ b)", "relative_intensity": 5, "raman_active": true, "kinetic_energy": "O 86%"}, {"frequency_cm-1": 234, "symmetry": "B (⊥ b)", "relative_intensity": 5, "raman_active": true, "kinetic_energy": "O 87%"}, {"frequency_cm-1": 243, "symmetry": "A (∥ b)", "relative_intensity": 0, "raman_active": true, "kinetic_energy": "O 86%"}, {"frequency_cm-1": 255, "symmetry": "B (⊥ b)", "relative_intensity": 2, "raman_active": true, "kinetic_energy": "O 81%"}, {"frequency_cm-1": 258, "symmetry": "A (∥ b)", "relative_intensity": 1, "raman_active": true, "kinetic_energy": "O 80%"}, {"frequency_cm-1": 275, "symmetry": "B (⊥ b)", "relative_intensity": 0, "raman_active": true, "kinetic_energy": "O 94%"}, {"frequency_cm-1": 277, "symmetry": "A (∥ b)", "relative_intensity": 0, "raman_active": true, "kinetic_energy": "O 94%"}, {"frequency_cm-1": 317, "symmetry": "A (∥ b)", "relative_intensity": 0, "raman_active": true, "kinetic_energy": "O 88%"}, {"frequency_cm-1": 321, "symmetry": "B (⊥ b)", "relative_intensity": 0, "raman_active": true, "kinetic_energy": "O 88%"}, {"frequency_cm-1": 347, "symmetry": "B (⊥ b)", "relative_intensity": 34, "raman_active": true, "kinetic_energy": "O 59%, Mo 34%"}, {"frequency_cm-1": 356, "symmetry": "A (∥ b)", "relative_intensity": 4, "raman_active": true, "kinetic_energy": "O 58%, Mo 35%"}, {"frequency_cm-1": 398, "symmetry": "B (⊥ b)", "relative_intensity": 3, "raman_active": true, "kinetic_energy": "O 71%, Mo 26%"}, {"frequency_cm-1": 400, "symmetry": "A (∥ b)", "relative_intensity": 0, "raman_active": true, "kinetic_energy": "O 71%, Mo 26%"}, {"frequency_cm-1": 667, "symmetry": "A (∥ b)", "relative_intensity": 0, "raman_active": true, "kinetic_energy": "O 96%", "motion": "bends NO₃ groups"}, {"frequency_cm-1": 668, "symmetry": "B (⊥ b)", "relative_intensity": 2, "raman_active": true, "kinetic_energy": "O 96%", "motion": "bends NO₃ groups"}, {"frequency_cm-1": 692, "symmetry": "A (∥ b)", "relative_intensity": 0, "raman_active": true, "kinetic_energy": "O 96%", "motion": "bends NO₃ groups"}, {"frequency_cm-1": 692, "symmetry": "B (⊥ b)", "relative_intensity": 1, "raman_active": true, "kinetic_energy": "O 96%", "motion": "bends NO₃ groups"}, {"frequency_cm-1": 708, "symmetry": "B (⊥ b)", "relative_intensity": 0, "raman_active": true, "kinetic_energy": "O 96%", "motion": "bends NO₃ groups"}, {"frequency_cm-1": 708, "symmetry": "A (∥ b)", "relative_intensity": 0, "raman_active": true, "kinetic_energy": "O 96%", "motion": "bends NO₃ groups"}, {"frequency_cm-1": 747, "symmetry": "B (⊥ b)", "relative_intensity": 34, "raman_active": true, "kinetic_energy": "O 93%", "motion": "bends NO₃ groups"}, {"frequency_cm-1": 749, "symmetry": "A (∥ b)", "relative_intensity": 1, "raman_active": true, "kinetic_energy": "O 91%", "motion": "bends NO₃ groups"}, {"frequency_cm-1": 760, "symmetry": "A (∥ b)", "relative_intensity": 0, "raman_active": true, "kinetic_energy": "O 95%", "motion": "bends NO₃ groups"}, {"frequency_cm-1": 761, "symmetry": "B (⊥ b)", "relative_intensity": 3, "raman_active": true, "kinetic_energy": "O 93%", "motion": "bends NO₃ groups"}, {"frequency_cm-1": 773, "symmetry": "B (⊥ b)", "relative_intensity": 5, "raman_active": true, "kinetic_energy": "O 83%, N 17%", "motion": "bends NO₃ groups"}, {"frequency_cm-1": 774, "symmetry": "A (∥ b)", "relative_intensity": 3, "raman_active": true, "kinetic_energy": "O 87%", "motion": "bends NO₃ groups"}, {"frequency_cm-1": 781, "symmetry": "B (⊥ b)", "relative_intensity": 2, "raman_active": true, "kinetic_energy": "N 67%, O 33%", "motion": "bends NO₃ groups"}, {"frequency_cm-1": 781, "symmetry": "A (∥ b)", "relative_intensity": 0, "raman_active": true, "kinetic_energy": "N 68%, O 32%", "motion": "bends NO₃ groups"}, {"frequency_cm-1": 787, "symmetry": "A (∥ b)", "relative_intensity": 0, "raman_active": true, "kinetic_energy": "N 76%, O 24%", "motion": "bends NO₃ groups"}, {"frequency_cm-1": 788, "symmetry": "B (⊥ b)", "relative_intensity": 0, "raman_active": true, "kinetic_energy": "N 75%, O 25%", "motion": "bends NO₃ groups"}, {"frequency_cm-1": 802, "symmetry": "B (⊥ b)", "relative_intensity": 1, "raman_active": true, "kinetic_energy": "N 75%, O 25%", "motion": "bends NO₃ groups"}, {"frequency_cm-1": 803, "symmetry": "A (∥ b)", "relative_intensity": 0, "raman_active": true, "kinetic_energy": "N 76%, O 24%", "motion": "bends NO₃ groups"}, {"frequency_cm-1": 877, "symmetry": "A (∥ b)", "relative_intensity": 0, "raman_active": true, "kinetic_energy": "O 55%, N 45%", "motion": "stretches N–O"}, {"frequency_cm-1": 885, "symmetry": "B (⊥ b)", "relative_intensity": 88, "raman_active": true, "kinetic_energy": "O 55%, N 44%", "motion": "stretches N–O"}, {"frequency_cm-1": 930, "symmetry": "A (∥ b)", "relative_intensity": 4, "raman_active": true, "kinetic_energy": "O 64%, N 35%", "motion": "stretches N–O"}, {"frequency_cm-1": 949, "symmetry": "B (⊥ b)", "relative_intensity": 11, "raman_active": true, "kinetic_energy": "O 69%, N 29%", "motion": "stretches N–O"}, {"frequency_cm-1": 970, "symmetry": "B (⊥ b)", "relative_intensity": 15, "raman_active": true, "kinetic_energy": "O 81%, Mo 17%", "motion": "stretches Mo–O"}, {"frequency_cm-1": 974, "symmetry": "A (∥ b)", "relative_intensity": 8, "raman_active": true, "kinetic_energy": "O 81%, Mo 17%", "motion": "stretches Mo–O"}, {"frequency_cm-1": 1015, "symmetry": "B (⊥ b)", "relative_intensity": 16, "raman_active": true, "kinetic_energy": "O 89%", "motion": "stretches Mo–O"}, {"frequency_cm-1": 1016, "symmetry": "A (∥ b)", "relative_intensity": 7, "raman_active": true, "kinetic_energy": "O 89%", "motion": "stretches Mo–O"}, {"frequency_cm-1": 1046, "symmetry": "B (⊥ b)", "relative_intensity": 1, "raman_active": true, "kinetic_energy": "O 93%", "motion": "stretches N–O"}, {"frequency_cm-1": 1047, "symmetry": "A (∥ b)", "relative_intensity": 2, "raman_active": true, "kinetic_energy": "O 94%", "motion": "stretches N–O"}, {"frequency_cm-1": 1278, "symmetry": "A (∥ b)", "relative_intensity": 6, "raman_active": true, "kinetic_energy": "N 52%, O 48%", "motion": "stretches N–O antisymmetrically"}, {"frequency_cm-1": 1279, "symmetry": "B (⊥ b)", "relative_intensity": 0, "raman_active": true, "kinetic_energy": "N 60%, O 40%", "motion": "stretches N–O antisymmetrically"}, {"frequency_cm-1": 1285, "symmetry": "B (⊥ b)", "relative_intensity": 100, "raman_active": true, "kinetic_energy": "O 58%, N 42%", "motion": "stretches N–O antisymmetrically"}, {"frequency_cm-1": 1293, "symmetry": "A (∥ b)", "relative_intensity": 3, "raman_active": true, "kinetic_energy": "O 53%, N 47%", "motion": "stretches N–O antisymmetrically"}, {"frequency_cm-1": 1297, "symmetry": "A (∥ b)", "relative_intensity": 3, "raman_active": true, "kinetic_energy": "O 57%, N 43%", "motion": "stretches N–O antisymmetrically"}, {"frequency_cm-1": 1315, "symmetry": "B (⊥ b)", "relative_intensity": 1, "raman_active": true, "kinetic_energy": "O 57%, N 43%", "motion": "stretches N–O antisymmetrically"}, {"frequency_cm-1": 1564, "symmetry": "B (⊥ b)", "relative_intensity": 64, "raman_active": true, "kinetic_energy": "N 67%, O 32%", "motion": "stretches N–O antisymmetrically"}, {"frequency_cm-1": 1573, "symmetry": "A (∥ b)", "relative_intensity": 38, "raman_active": true, "kinetic_energy": "N 67%, O 33%", "motion": "stretches N–O antisymmetrically"}, {"frequency_cm-1": 1598, "symmetry": "A (∥ b)", "relative_intensity": 32, "raman_active": true, "kinetic_energy": "N 69%, O 31%", "motion": "stretches N–O antisymmetrically"}, {"frequency_cm-1": 1610, "symmetry": "B (⊥ b)", "relative_intensity": 20, "raman_active": true, "kinetic_energy": "N 69%, O 31%", "motion": "stretches N–O antisymmetrically"}, {"frequency_cm-1": 1625, "symmetry": "A (∥ b)", "relative_intensity": 9, "raman_active": true, "kinetic_energy": "N 69%, O 31%", "motion": "stretches N–O antisymmetrically"}, {"frequency_cm-1": 1630, "symmetry": "B (⊥ b)", "relative_intensity": 21, "raman_active": true, "kinetic_energy": "N 69%, O 31%", "motion": "stretches N–O antisymmetrically"}]}, "structure": {"cell": {"a": 13.052, "b": 8.397, "c": 10.012, "beta": 114.56}, "sites": [["Cs", "2a", 0, 0, 0], ["Cs", "2b", 0, 0.3918, 0.5], ["Mo", "4c", 0.1951, 0.8877, 0.7113], ["N", "4c", 0.1243, 0.5866, 0.2161], ["N", "4c", 0.1535, 0.0261, 0.4169], ["N", "4c", 0.1765, 0.3521, 0.958], ["O", "4c", 0.0386, 0.6616, 0.1844], ["O", "4c", 0.0938, 0.2954, 0.8605], ["O", "4c", 0.0919, 0.9415, 0.7615], ["O", "4c", 0.115, 0.1327, 0.3281], ["O", "4c", 0.1363, 0.0444, 0.5402], ["O", "4c", 0.1458, 0.4621, 0.2998], ["O", "4c", 0.1543, 0.7141, 0.6192], ["O", "4c", 0.1939, 0.2998, 0.0955], ["O", "4c", 0.1997, 0.6189, 0.1718], ["O", "4c", 0.2029, 0.9084, 0.4047], ["O", "4c", 0.2422, 0.4457, 0.9457]], "relaxed_in": "r²SCAN", "starting_structure": "a calculated one from the Materials Project"}, "ground_state": {"method": "r²SCAN", "program": "dft", "energy_above_hull_meV_per_atom": 0, "magnetic_order": "none"}, "notes_on_the_results": {"notes": ["The second strongest line, at 885 cm⁻¹, is 88% as strong as the strongest, so a small error could make them change places.", "The Born charges, as means over directions and each element's atoms, are 1.45 for Cs, 3.95 for Mo, 1.96 for N and −1.03 for O. A line's dipole needn't follow from the mean Born charges, since their principal values run from 3.01 to 5.16 for Mo, from 0.23 to 3.80 for N and from −3.29 to −0.22 for O."]}, "run_times": {"this_property": ["r²SCAN DFPT Γ-point phonons, permittivity and Born charges with their ground state (32 atoms, 18 k-points, further k-points of its own for the field's response): 66 s on 16 vCPUs (AMD EPYC)."]}}